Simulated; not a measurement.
{"formula": "Y8Si3AsTe3", "space_group": "R-3m", "property": "electric field gradients and quadrupole couplings", "method": {"name": "r²SCAN+rVV10", "program": "dft", "known_error": "In our tests on 74 crystals, 83 quadrupole couplings of various elements lay typically 10% from the measured ones, and within 25% four times in five, though small ones can be far off."}, "notes": ["The gradients are for atoms at rest. Vzz is the tensor's principal value of largest size. A coupling is the size of eQVzz/h, for the isotope's tabulated quadrupole moment Q (Stone, IAEA, INDC(NDS)-0833, 2021). A site's number counts its element's sites in the structure's order.", "Spin–orbit coupling is left out, which can move the gradients at and beside Te. In our tests it moved some heavy elements' by next to nothing, and Bi's in Bi₂Se₃ by over half."], "caution": "Some of these results are doubtful; see the notes after them.", "structure": {"cell": {"a": 8.365, "c": 20.916}, "sites": [["Y", "6c", 0, 0, 0.2398], ["Y", "18h", 0.1633, 0.8367, 0.0925], ["Si", "9d", 0.5, 0, 0.5], ["As", "3b", 0, 0, 0.5], ["Te", "9e", 0.5, 0, 0]], "relaxed_in": "r²SCAN+rVV10", "starting_structure": "a calculated one from the Alexandria database"}, "values": {"sites": {"Y1": {"Vzz_1e21_V_per_m2": 0.54, "asymmetry": 0.0}, "Y2": {"Vzz_1e21_V_per_m2": 4.53, "asymmetry": 0.12}, "Si": {"Vzz_1e21_V_per_m2": 0.52, "asymmetry": 0.25}, "As": {"Vzz_1e21_V_per_m2": 0.97, "asymmetry": 0.0, "Vzz_axis": "along c", "isotope": "75As", "quadrupole_coupling_size_MHz": 7.28, "highest_NQR_line_MHz": 3.64}, "Te": {"Vzz_1e21_V_per_m2": -3.18, "asymmetry": 0.99}}}, "ground_state": {"method": "r²SCAN+rVV10", "program": "dft", "energy_above_hull_meV_per_atom": 84, "magnetic_order": "none"}, "notes_on_the_results": {"notes": ["By Löwdin's projections, As's p orbital along the axis of Vzz holds 1.38 electrons, and the two across it 1.36 each on average. These counts move charge from anions to cations, so they compare only between sites with like neighbours, and to about 0.03 electron. In our tests an imbalance of under 0.2 electron followed the gradient poorly.", "At Y1, Y2, Si and Te, a coarser mesh of k-points may change the gradient by up to a quarter, or by 0.04 × 10²¹ V/m² where it is small.", "Where the asymmetry is near 1, Vzz's sign and axis say little."]}, "run_times": {"this_property": ["r²SCAN+rVV10 single point with electric field gradients, 2 runs (15 atoms): 15 s (6×6×6 k-mesh) and 21 s (448 k-points) on 16 vCPUs (Intel Xeon).", "r²SCAN+rVV10 single point (15 atoms, 6×6×6 k-mesh): 26 s on 16 vCPUs (Intel Xeon).", "Together these used 17 vCPU-minutes."]}}